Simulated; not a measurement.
{"material": "GaN with Mg on 12.5% of the cation sites and W on 4.17% of the cation sites, stress-free", "series": ["GaN with 3n Mg on cation sites and n W on cation sites, in a cell of 48 formula units, stress-free: the number n changes"], "method": "Plane-wave PAW DFT in our DFT code, with static nuclei, in a neutral periodic cell of 48 formula units, Ga40Mg6W2N48. Structures were searched with the learned potential PET-MAD, which also proposed the steps, and relaxed on r²SCAN+rVV10's forces at the k-point (¼, ¼, ¼). Values in r²SCAN, PBEsol and LDA are each relaxed again in that functional, on its own lattice, and HSE06's are single points on the r²SCAN+rVV10 structures. Energies, gaps and charges are taken on four k-points that include Γ, after a search for lower electronic states, which also tries spin in the main method, and in the others if the gap is narrow. A gap is between the last filled and the first empty level there, a defect's included. The smooth cutoff is centred at 570 eV, or 510 eV in HSE06. The cell's size and c/a are free, and it keeps its hexagonal or cubic shape. The cations are in one fixed quasi-random arrangement. Coordinations are Hoppe's effective ones, with their weighted bond lengths. The layered structure is the wurtzite's own cell, relaxed with each column's mean buckling held at zero, so it needn't be a minimum. Rock salt and zinc blende have a quasi-random arrangement of their own. Two cells' levels are lined up by the mean electrostatic potential at their N atoms. There is no vibrational, surface or interface energy.", "known_errors": ["The checks against measurements give mean differences, for r²SCAN+rVV10 unless another method is named. Our marks were set beforehand. A value's is in brackets, and changes between compositions or stresses have to be within 50% of their size, with 80% going the right way.", "The lattice constant a, against AlScN and GaScN films: 0.8% off on 13 values (mark 1%); the changes are 31% off; 9 of 9 go the right way. This met our marks.", "The ratio c/a, against AlScN, AlBN, GaScN and ZnMgO films: 0.9% off on 20 values (mark 1.5%); the changes are 33% off; 12 of 12 go the right way. This met our marks.", "The HSE06 gap, against AlScN, AlBN, AlYN and ZnMgO films: 12% off on 13 values (mark 10%); the changes are 39% off; 7 of 8 go the right way. This missed our marks.", "The dopant's share past which rock salt is lower than wurtzite, against where it first appears in films: 33% off on 4 values (mark 25%). This missed our marks. It's 49% against 35 to 40% in AlScN, 37% against 58% in ZnMgO, and 19% against 30% in AlCrN.", "Other dopants weren't checked, nor the effects of vacancies or strain.", "VASP's r²SCAN+rVV10 differs by 1% on 7 energies (of 339 meV per formula unit on average).", "In undoped crystals, on 33 energies (of 350 meV per formula unit on average), the differences from the RPA are 3% for r²SCAN+rVV10, 5% for r²SCAN, 9% for PBEsol, 6% for LDA and 4% for HSE06.", "A doped cell's stress-free phases are searched twice, the second time harder. So a lower form may remain.", "Another quasi-random arrangement of the dopants changed 36 energies between phases by 5% on average, and 27 meV per formula unit at most."], "energy_over_the_wurtzite_phase_meV_per_formula_unit": {"layered hexagonal (held flat)": {"r²SCAN+rVV10": 333.7, "r²SCAN": 342.4, "PBEsol": 314.8, "LDA": 324.2, "HSE06": 338.7, "methods_agree_on_the_sign": "yes"}, "rock salt": {"r²SCAN+rVV10": 620.9, "r²SCAN": 675.1, "PBEsol": 590.7, "LDA": 597.7, "HSE06": 681.8, "methods_agree_on_the_sign": "yes"}, "zinc blende": {"r²SCAN+rVV10": 17.8, "r²SCAN": 18.1, "PBEsol": 14.8, "LDA": 14.2, "HSE06": 22.5, "methods_agree_on_the_sign": "yes"}}, "lowest_of_these": {"r²SCAN+rVV10": "wurtzite", "r²SCAN": "wurtzite", "PBEsol": "wurtzite", "LDA": "wurtzite", "HSE06": "wurtzite"}, "changes": {"from": "GaN, stress-free", "the layered hexagonal (held flat) phase's energy over the wurtzite phase's, in meV per formula unit": {"r²SCAN+rVV10": -156.5, "r²SCAN": -153.0, "PBEsol": -153.3, "LDA": -162.8, "HSE06": -151.0, "methods_agree_on_the_sign": "yes"}, "the rock salt phase's energy over the wurtzite phase's, in meV per formula unit": {"r²SCAN+rVV10": -270.4, "r²SCAN": -272.0, "PBEsol": -269.8, "LDA": -282.9, "HSE06": -273.3, "methods_agree_on_the_sign": "yes"}, "the zinc blende phase's energy over the wurtzite phase's, in meV per formula unit": {"r²SCAN+rVV10": 4.1, "r²SCAN": 4.1, "PBEsol": 3.2, "LDA": 3.4, "HSE06": 3.6, "methods_agree_on_the_sign": "yes"}, "the wurtzite phase's gap, in eV": {"r²SCAN+rVV10": -0.73, "r²SCAN": -0.69, "PBEsol": -0.53, "LDA": -0.84, "HSE06": -0.82, "methods_agree_on_the_sign": "yes"}, "the wurtzite phase's last filled and first empty levels, in eV": {"HSE06": [0.28, -0.54]}}, "phases": {"wurtzite": {"search": "PET-MAD relaxed 51 starts, of which 51 kept this phase, and r²SCAN+rVV10 refined 2.", "r²SCAN+rVV10": {"a_A": 3.215, "c_A": 5.191, "c_over_a": 1.615, "mean_u": 0.379, "least_and_most_buckling_of_a_column_A": [0.54, 0.69], "volume_per_cation_site_A3": 23.23, "by_element": {"Ga": {"coordination": 3.9, "bond_A": 1.943, "bader_charge_e": 1.66}, "Mg": {"coordination": 4.0, "bond_A": 2.047, "bader_charge_e": 1.7}, "W": {"coordination": 4.0, "bond_A": 1.874, "bader_charge_e": 2.48}, "N": {"coordination": 3.9, "bond_A": 1.952, "bader_charge_e": -1.7}}}, "r²SCAN": {"a_A": 3.222, "c_A": 5.203}, "PBEsol": {"a_A": 3.221, "c_A": 5.203}, "LDA": {"a_A": 3.191, "c_A": 5.155}, "gap_eV": {"r²SCAN+rVV10": 1.64, "r²SCAN": 1.67, "PBEsol": 1.36, "LDA": 1.29, "HSE06": 2.44}}, "layered hexagonal (held flat)": {"r²SCAN+rVV10": {"a_A": 3.342, "c_A": 4.641, "c_over_a": 1.389, "mean_u": 0.5, "least_and_most_buckling_of_a_column_A": [0.0, 0.0], "volume_per_cation_site_A3": 22.45, "by_element": {"Ga": {"coordination": 3.7, "bond_A": 1.956, "bader_charge_e": 1.69}, "Mg": {"coordination": 4.1, "bond_A": 2.074, "bader_charge_e": 1.71}, "W": {"coordination": 4.0, "bond_A": 1.908, "bader_charge_e": 2.52}, "N": {"coordination": 3.7, "bond_A": 1.963, "bader_charge_e": -1.73}}}, "r²SCAN": {"a_A": 3.344, "c_A": 4.676}, "PBEsol": {"a_A": 3.349, "c_A": 4.658}, "LDA": {"a_A": 3.319, "c_A": 4.609}, "gap_eV": {"r²SCAN+rVV10": 1.5, "r²SCAN": 1.51, "PBEsol": 1.26, "LDA": 1.24, "HSE06": 2.24}, "last_filled_and_first_empty_levels'_shifts_from_the_wurtzite_phase_eV": {"HSE06": [0.31, 0.12]}}, "rock salt": {"search": "PET-MAD relaxed 51 starts, of which 51 kept this phase, and r²SCAN+rVV10 refined 2.", "r²SCAN+rVV10": {"a_A": 4.239, "volume_per_cation_site_A3": 19.04, "by_element": {"Ga": {"coordination": 5.8, "bond_A": 2.104, "bader_charge_e": 1.75}, "Mg": {"coordination": 5.9, "bond_A": 2.181, "bader_charge_e": 1.72}, "W": {"coordination": 5.2, "bond_A": 1.994, "bader_charge_e": 2.62}, "N": {"coordination": 5.8, "bond_A": 2.108, "bader_charge_e": -1.78}}}, "r²SCAN": {"a_A": 4.249}, "PBEsol": {"a_A": 4.25}, "LDA": {"a_A": 4.21}, "gap_eV": {"r²SCAN+rVV10": 1.69, "r²SCAN": 1.68, "PBEsol": 1.14, "LDA": 1.17, "HSE06": 2.41}, "last_filled_and_first_empty_levels'_shifts_from_the_wurtzite_phase_eV": {"HSE06": [-0.1, -0.13]}}, "zinc blende": {"search": "PET-MAD relaxed 51 starts, of which 51 kept this phase, and r²SCAN+rVV10 refined 2.", "r²SCAN+rVV10": {"a_A": 4.531, "volume_per_cation_site_A3": 23.25, "by_element": {"Ga": {"coordination": 3.9, "bond_A": 1.945, "bader_charge_e": 1.64}, "Mg": {"coordination": 3.9, "bond_A": 2.035, "bader_charge_e": 1.69}, "W": {"coordination": 4.0, "bond_A": 1.872, "bader_charge_e": 2.47}, "N": {"coordination": 3.9, "bond_A": 1.952, "bader_charge_e": -1.68}}}, "r²SCAN": {"a_A": 4.541}, "PBEsol": {"a_A": 4.54}, "LDA": {"a_A": 4.497}, "gap_eV": {"r²SCAN+rVV10": 1.28, "r²SCAN": 1.31, "PBEsol": 1.02, "LDA": 0.94, "HSE06": 2.07}, "last_filled_and_first_empty_levels'_shifts_from_the_wurtzite_phase_eV": {"HSE06": [0.18, -0.18]}}}, "r²SCAN+rVV10_structure_of_the_wurtzite_phase": {"cell_A": [[9.645, 0.0, 0.0], [0.0, 11.137, 0.0], [0.0, 0.0, 10.382]], "fractional_positions": {"Ga": "0.0072 0.0030 0.0045; 0.1650 0.2519 0.0038; 0.9992 0.1658 0.2528; 0.1637 0.4164 0.2521; 0.0010 0.9993 0.4985; 0.1652 0.2521 0.4973; 0.0000 0.1658 0.7497; 0.1600 0.4127 0.7524; 0.0022 0.5030 0.0032; 0.1673 0.7493 0.0041; 0.0041 0.6675 0.2496; 0.1644 0.9137 0.2527; 0.9996 0.5005 0.4978; 0.1664 0.7522 0.4995; 0.0022 0.6697 0.7496; 0.1658 0.9154 0.7489; 0.3254 0.0022 0.0049; 0.4926 0.2481 0.0070; 0.3293 0.1678 0.2535; 0.5009 0.4174 0.2495; 0.4993 0.2497 0.4870; 0.3249 0.1616 0.7516; 0.3237 0.5044 0.0086; 0.4968 0.7396 0.0069; 0.4892 0.9104 0.2541; 0.5008 0.7505 0.5000; 0.4985 0.9179 0.7407; 0.8419 0.2546 0.0060; 0.6696 0.1743 0.2522; 0.6673 0.9976 0.4949; 0.8354 0.2523 0.4988; 0.6738 0.1646 0.7435; 0.8405 0.4167 0.7505; 0.6730 0.5021 0.0064; 0.8361 0.7419 0.0059; 0.8446 0.9102 0.2530; 0.6691 0.5009 0.4891; 0.8335 0.7467 0.4981; 0.6671 0.6765 0.7507; 0.8361 0.9155 0.7399", "Mg": "0.3318 0.9992 0.4975; 0.3328 0.6673 0.2534; 0.3322 0.5006 0.4894; 0.3318 0.6717 0.7426; 0.8345 0.4189 0.2512; 0.6647 0.6673 0.2507", "W": "0.5017 0.4130 0.7487; 0.6678 0.0001 0.9973", "N": "0.9997 0.0018 0.1887; 0.1636 0.2480 0.1891; 0.9982 0.1655 0.4409; 0.1570 0.4134 0.4382; 0.9988 0.0020 0.6900; 0.1652 0.2490 0.6893; 0.0000 0.1666 0.9382; 0.1657 0.4158 0.9382; 0.0072 0.5043 0.1857; 0.1610 0.7550 0.1868; 0.9991 0.6658 0.4389; 0.1574 0.9157 0.4365; 0.0018 0.5018 0.6902; 0.1568 0.7557 0.6873; 0.0000 0.6675 0.9370; 0.1658 0.9172 0.9390; 0.3310 0.0029 0.1901; 0.5001 0.2457 0.1894; 0.3320 0.1743 0.4385; 0.5089 0.4127 0.4387; 0.3331 0.0004 0.6976; 0.5017 0.2498 0.6927; 0.3319 0.1677 0.9399; 0.4996 0.4121 0.9308; 0.3326 0.4886 0.1899; 0.5001 0.7587 0.1839; 0.3335 0.6749 0.4509; 0.5085 0.9162 0.4359; 0.3415 0.4842 0.6985; 0.5085 0.7568 0.6903; 0.3321 0.6647 0.9418; 0.5062 0.9233 0.9418; 0.6691 0.0018 0.1750; 0.8346 0.2427 0.1877; 0.6688 0.1650 0.4392; 0.8335 0.4165 0.4506; 0.6685 0.0019 0.6888; 0.8340 0.2511 0.6911; 0.6657 0.1632 0.9396; 0.8342 0.4162 0.9378; 0.6590 0.4951 0.1838; 0.8399 0.7529 0.1872; 0.6676 0.6657 0.4493; 0.8335 0.9163 0.4389; 0.6612 0.4986 0.6967; 0.8347 0.7504 0.6898; 0.6679 0.6664 0.9379; 0.8287 0.9198 0.9391"}}, "run_times": ["one phase's search with PET-MAD, and its r²SCAN+rVV10 relaxations in our DFT code, 6 runs (96 atoms): 116 to 339 s each on 8 vCPUs (AMD EPYC 9755, Intel Xeon).", "one route's r²SCAN+rVV10 relaxations and elastic bands in our DFT code, with starts and steps from PET-MAD (96 atoms): 687 s on 8 vCPUs (AMD EPYC 9755).", "r²SCAN+rVV10 single points in our DFT code, with a search for lower electronic states and Bader charges (96 atoms): 1,170 s on 8 vCPUs (AMD EPYC 9755).", "the phases, bands and saddle relaxed again in r²SCAN, in our DFT code, with steps from PET-MAD (96 atoms): 824 s on 8 vCPUs (AMD EPYC 9755).", "r²SCAN single points in our DFT code, with a search for lower electronic states (96 atoms): 470 s on 8 vCPUs (AMD EPYC 9755).", "the phases, bands and saddle relaxed again in PBEsol, in our DFT code, with steps from PET-MAD (96 atoms): 578 s on 8 vCPUs (AMD EPYC 9755).", "PBEsol single points in our DFT code, with a search for lower electronic states (96 atoms): 127 s on 8 vCPUs (AMD EPYC 9755).", "the phases, bands and saddle relaxed again in LDA, in our DFT code, with steps from PET-MAD (96 atoms): 461 s on 8 vCPUs (AMD EPYC 9755).", "LDA single points in our DFT code, with a search for lower electronic states (96 atoms): 110 s on 8 vCPUs (AMD EPYC 9755).", "HSE06 single points in our DFT code, with a search for lower electronic states (96 atoms): 64 s on one H100."]}